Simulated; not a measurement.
{"formula": "BaMnAsF", "space_group": "P4/nmm", "property": "Raman spectrum", "method": {"name": "harmonic modes at Γ, from force constants by displacements in r²SCAN, and Raman tensors by perturbation theory in PBEsol, with Placzek's formula for a powder's areas at 532 nm and 300 K, off resonance", "program": "The DFT code, with our own scripts for the modes, their symmetries and their areas", "known_error": "In our tests on 11 magnets with a gap, ten of them with a U, half of 62 measured Raman lines were met within 1.2%, and nine in ten within 3.8%."}, "notes": ["Strongest means of largest area. Widths aren't calculated, and a narrow line may stand taller.", "At third order the DFT code takes a magnet only in a GGA without a U, whose gap is usually far too narrow, and the response may then be several times too large. So the lines' areas, the permittivity and any longitudinal frequency are unsettled, and nothing that rests on them counts as a value.", "Only a few kinds of bond are examined in naming a mode's motion, so it may also stretch others.", "Scattering by magnons is left out.", "The remaining notes are on the crystal's structure and ground state.", "r²SCAN can choose the wrong magnetic order, or give one to a crystal that really has none."], "caution": "Some of these results are doubtful; see the notes after them.", "values": {"lines_allowed_by_symmetry": 8, "strongest_line_cm-1": null, "strongest_line_percent_of_area": null, "strongest_line_efficiency_1e-9_per_cm_per_sr": null, "total_efficiency_1e-9_per_cm_per_sr": null, "lines": [{"frequency_cm-1": 82, "symmetry": "Eg", "area_percent_of_strongest": null, "kinetic_energy_and_motion": "Ba 92%"}, {"frequency_cm-1": 116, "symmetry": "Eg", "area_percent_of_strongest": null, "kinetic_energy_and_motion": "As 62%, Mn 32%"}, {"frequency_cm-1": 132, "symmetry": "A1g", "area_percent_of_strongest": null, "kinetic_energy_and_motion": "Ba 84%, As 16%"}, {"frequency_cm-1": 161, "symmetry": "B1g", "area_percent_of_strongest": null, "kinetic_energy_and_motion": "Mn 100%; stretches Mn–As"}, {"frequency_cm-1": 175, "symmetry": "A1g", "area_percent_of_strongest": null, "kinetic_energy_and_motion": "As 84%, Ba 16%"}, {"frequency_cm-1": 205, "symmetry": "B1g", "area_percent_of_strongest": null, "kinetic_energy_and_motion": "F 100%; stretches Ba–F"}, {"frequency_cm-1": 208, "symmetry": "Eg", "area_percent_of_strongest": null, "kinetic_energy_and_motion": "Mn 67%, As 32%; stretches Mn–As"}, {"frequency_cm-1": 258, "symmetry": "Eg", "area_percent_of_strongest": null, "kinetic_energy_and_motion": "F 98%; stretches Ba–F"}], "optical_modes_by_where_symmetry_allows_them": {"Raman": "2A1g + 2B1g + 4Eg", "infrared": "3A2u + 3Eu"}, "mean_electronic_permittivity_in_PBEsol": null}, "structure": {"origin_choice": 2, "cell": {"a": 4.266, "c": 9.606}, "sites": [["Ba", "2c", 0.25, 0.25, 0.3391], ["Mn", "2a", 0.75, 0.25, 0], ["As", "2c", 0.25, 0.25, 0.8492], ["F", "2b", 0.75, 0.25, 0.5]], "relaxed_in": "r²SCAN", "starting_structure": "a calculated one from the Open Quantum Materials Database"}, "ground_state": {"method": "r²SCAN", "program": "dft", "energy_above_hull_meV_per_atom": 0, "magnetic_order": "antiferromagnetic"}, "notes_on_the_results": {"notes": ["By the unsettled areas, the line of largest area, at 175 cm⁻¹ and of symmetry A1g, has an efficiency of 2897 × 10⁻⁹ per cm and steradian, and 61% of the area of all the lines. Together, they have 4753 × 10⁻⁹ per cm and steradian.", "In the vibration at 175 cm⁻¹, with the largest move of an atom taken as 0.1 Å, the first-order changes of length include +0.06 Å for Mn–As (2.58 Å long), +0.02 Å for Ba–F (2.63 Å long) and −0.07 Å for Ba–As (3.52 Å long).", "The Raman tensors hadn't quite settled with the k-points and the real-space grids. The DFT code bounds their error by 20% of the largest entry, and a strength goes as their square.", "With a least direct gap of only 0.79 eV in PBEsol, the Raman strengths are rough, and in our test a gap of 1.2 eV gave ZnO the wrong strongest line. They grow fast as a gap narrows, so any error in the gap shows in them, and a laser of 2.33 eV that is near the real gap, or above it, gives other strengths, by resonance.", "A separate calculation of its harmonic spectrum, by frozen waves, found no imaginary mode at its own wavevectors.", "The remaining notes are on the crystal's structure and ground state.", "Without a U, the gap in r²SCAN of a compound with moments on an open d shell can be several times too narrow."]}, "run_times": {"this_property": ["r²SCAN finite-difference Γ-point phonons with their ground state (8 atoms, 128 k-points, spin-polarised): 48 s on 16 vCPUs (AMD EPYC).", "PBEsol single point, 2 runs (8 atoms, spin-polarised): 11 s (64 k-points) and 19 s (216 k-points) on 4 vCPUs (AMD EPYC).", "PBEsol DFPT Raman tensors and χ⁽²⁾ with their ground state (8 atoms, 108 k-points, 1,176-point non-uniform k-mesh for the field's response in a reduced basis, spin-polarised): 25 min on 16 vCPUs (AMD EPYC).", "PBEsol single point with band energies, 3 runs (8 atoms, 216 k-points, spin-polarised): from 15 s (bands at 5 k-points) to 39 s (bands at 91 k-points) on 4 vCPUs (AMD EPYC), summing to 73 s.", "Together these used 7.1 vCPU-hours."]}}